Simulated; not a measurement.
{"formula": "NiRh2Ir8", "space_group": "C2/m", "property": "Mössbauer parameters", "of": {"nucleus": "193Ir"}, "method": {"name": "r²SCAN", "program": "dft", "known_error": "These runs use the DFT code's usual PAW data, as the ground state did."}, "notes": ["The hyperfine field rests on the calculated magnetic order, leaves out its orbital and dipolar parts, which can be as large, and isn't given as a value. It has hardly been tested at this nucleus, and may be several times off.", "Spin–orbit coupling is left out, which can move the gradients at and beside Ir. In our tests it moved some heavy elements' by next to nothing, and Bi's in Bi₂Se₃ by over half.", "The gradients are those of the magnetic state, whose order, uneven filling of the orbitals or slight distortion can give a site a gradient or an asymmetry that the structure's symmetry forbids.", "The line was fitted to shifts from −2.26 to +0.26 mm/s, so one outside that range may be further off."], "caution": "Some of these results are doubtful; see the notes after them.", "structure": {"cell": {"a": 13.743, "b": 3.805, "c": 6.03, "beta": 105.24}, "sites": [["Ni", "2a", 0, 0, 0], ["Rh", "4i", 0.2707, 0, 0.3599], ["Ir", "4i", 0.0901, 0, 0.4575], ["Ir", "4i", 0.1806, 0, 0.9055], ["Ir", "4i", 0.3647, 0, 0.82], ["Ir", "4i", 0.4556, 0, 0.2697]], "relaxed_in": "r²SCAN", "starting_structure": "a calculated one from the Alexandria database"}, "values": {"sites": {"Ir1": {"isomer_shift_mm_per_s": 0.33, "quadrupole_splitting_mm_per_s": 0.35, "Vzz_1e21_V_per_m2": 2.27, "asymmetry": 0.22, "Vzz_axis": "at 22° to its shortest bond (to Ir)", "contact_hyperfine_field_T": null}, "Ir2": {"isomer_shift_mm_per_s": 0.31, "quadrupole_splitting_mm_per_s": 0.53, "Vzz_1e21_V_per_m2": 3.33, "asymmetry": 0.43, "Vzz_axis": "along its bonds to Ir and Rh", "contact_hyperfine_field_T": null}, "Ir3": {"isomer_shift_mm_per_s": 0.3, "quadrupole_splitting_mm_per_s": -0.78, "Vzz_1e21_V_per_m2": -5.02, "asymmetry": 0.28, "Vzz_axis": "at 49° to its shortest bond (to Ir)", "contact_hyperfine_field_T": null}, "Ir4": {"isomer_shift_mm_per_s": 0.28, "quadrupole_splitting_mm_per_s": -0.74, "Vzz_1e21_V_per_m2": -4.76, "asymmetry": 0.24, "Vzz_axis": "at 48° to its shortest bond (to Ir)", "contact_hyperfine_field_T": null}}, "mean_isomer_shift_mm_per_s": 0.3}, "ground_state": {"method": "r²SCAN", "program": "dft", "energy_above_hull_meV_per_atom": 20, "magnetic_order": "antiferromagnetic", "kind_of_order_is_decided_in_this_method": false}, "notes_on_the_results": {"notes": ["The parameters are for atoms at rest. Velocities are for the γ ray of 73 keV. The splitting has the sign of eQVzz, for the ground level's tabulated quadrupole moment Q of +751 mb (Stone, IAEA, INDC(NDS)-0833, 2021). A site's number counts its element's sites in the structure's order.", "At Ir1, a coarser mesh of k-points changes the quadrupole splitting by 0.04 mm/s.", "At Ir1 the calculation gives a contact hyperfine field of zero.", "At Ir2, a coarser mesh of k-points changes the quadrupole splitting by 0.04 mm/s.", "At Ir2 the calculation gives a contact hyperfine field of size 0.6 T.", "At Ir3 the calculation gives a contact hyperfine field of size 2.5 T.", "At Ir4, a coarser mesh of k-points changes the quadrupole splitting by 0.04 mm/s.", "At Ir4 the calculation gives a contact hyperfine field of size 2.1 T.", "By Löwdin's projections in the DFT code, Ir2's d orbitals hold 7.86 electrons, and dxy + dx²−y² − (dxz + dyz)/2 − dz² is +0.08, with z along the axis of Vzz; Ir3's d orbitals hold 7.86 electrons, and dxy + dx²−y² − (dxz + dyz)/2 − dz² is +0.02, with z along the axis of Vzz; Ir4's d orbitals hold 7.87 electrons, and dxy + dx²−y² − (dxz + dyz)/2 − dz² is +0.02, with z along the axis of Vzz. These counts move charge from anions to cations, so they compare only between sites with like neighbours, and to about 0.03 electron. A positive imbalance makes Vzz more positive, but uneven p orbitals, which aren't counted, often outweigh it.", "The isomer shift is against Ir metal, from the density at the nucleus by a straight line that is fitted to the measured shifts of 7 sites. So few sites make the known error itself unsure, and five of them are complex ions, which we calculated in salts of our own choice.", "The remaining notes are on the crystal's structure and ground state.", "The magnetic order is undecided, since the lowest states are too close to rank with confidence. Only some starts reach its moments, and DFT often gives such a metal moments that the real one lacks, so this one's may not be real.", "Spin–orbit coupling takes the ground state's largest spin moment from 0.38 to 0.10 μB."]}, "run_times": {"this_property": ["r²SCAN single point with electric field gradients (22 atoms, 735 k-points, spin-polarised): 7.1 min on 16 vCPUs (Intel Xeon).", "r²SCAN single point with electric field gradients on a coarser k-mesh as a check (22 atoms, 300 k-points, spin-polarised): 4.5 min on 16 vCPUs (Intel Xeon).", "r²SCAN single point (22 atoms, 300 k-points, spin-polarised): 79 s on 16 vCPUs (AMD EPYC).", "Together these used 3.5 vCPU-hours."]}}